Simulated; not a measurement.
{"formula": "Ba2HgS5", "space_group": "Pnma", "property": "relaxed structure and ground state", "method": {"name": "RPBE", "program": "dft", "in_general": "The crystal is relaxed with density functional theory in a plane-wave PAW code, using RPBE, a GGA functional, with spin. DFT starts from a learned potential's guess (PET-MAD or PET-OMat) where that lies near the starting structure, and from the starting structure too where the guess goes far. A few collinear magnetic orders are tried wherever a moment survives, and the relaxation keeps the starting symmetry unless such an order lowers it. All this is at 0 K, for perfectly ordered crystals, without zero-point energy, spin–orbit coupling, a Hubbard U or long-range dispersion forces."}, "values": {"volume_Å3_per_atom": 30.47, "density_g_per_cm3": 4.33, "formation_energy_eV_per_atom": -1.077, "band_gap_eV": 1.71, "least_direct_gap_eV": 1.71, "magnetic_order": "none"}, "structure": {"cell": {"a": 12.4, "b": 9.042, "c": 8.697}, "sites": [["Ba", "8d", 0.1903, 0.0054, 0.1444], ["Hg", "4c", 0.4911, 0.25, 0.988], ["S", "4c", 0.1759, 0.25, 0.4429], ["S", "4c", 0.3067, 0.25, 0.9095], ["S", "4c", 0.4726, 0.25, 0.4345], ["S", "8d", 0.0679, 0.5568, 0.8138]], "relaxed_in": "RPBE", "starting_structure": "a measured one from the Crystallography Open Database", "before_relaxation": {"space_group": "Pnma", "cell": {"a": 12.19, "b": 8.677, "c": 8.371}, "sites": [["Ba", "8d", 0.1895, 0.0067, 0.1435], ["Hg", "4c", 0.491, 0.25, 0.9878], ["S", "4c", 0.177, 0.25, 0.4436], ["S", "4c", 0.3062, 0.25, 0.9091], ["S", "4c", 0.4736, 0.25, 0.4327], ["S", "8d", 0.0674, 0.5513, 0.8046]]}}, "measured": ["Measured at an unlisted temperature: a = 12.190 Å, b = 8.677 Å and c = 8.371 Å (Islam et al., Inorganic Chemistry, 2014; COD 4338118). The relaxed volume is 10.1% larger. In the measured cell, the relaxed fractional coordinates put every atom within 0.10 Å of its measured place."], "notes_on_the_results": {"notes": ["Relaxed Ba₂HgS₅: space group Pnma, 32 atoms in the primitive cell, 30.47 Å³ per atom, 4.33 g/cm³", "Neighbours: Ba has 9 S at 3.25 to 3.57 Å. Hg has 2 S at 2.37 and 2.39 Å (178° apart) [2 more S at 3.41 Å]. S1 has 1 Hg at 2.37 Å and 4 Ba (2 at 3.34 and 2 at 3.42 Å). S2 has 1 Hg at 2.39 Å and 4 Ba (2 at 3.26 and 2 at 3.34 Å). S3 has 2 S at 2.10 Å (113° apart) and 4 Ba (2 at 3.56 and 2 at 3.57 Å). S4 has 1 S at 2.10 Å and 3 Ba (1 at 3.25, 1 at 3.30 and 1 at 3.37 Å).", "Formation energy: −1.077 eV per atom, from bcc Ba (space group Im-3m), fcc Hg (space group Fm-3m, not its usual form) and orthorhombic S₈ (space group Fddd).", "Magnetism: no moments survive from a start with parallel spins.", "Band gap (RPBE): 1.71 eV, direct, at a point near k = (0, 0, 0.42). Here k is in the reciprocal axes of the conventional cell."]}, "run_times": {"this_calculation": ["The learned potential PET-MAD, first guess at the structure, which DFT may not use (32 atoms): 11 s on 4 vCPUs (AMD EPYC).", "RPBE single point (32 atoms, 18 k-points, spin-polarised): 91 s on 4 vCPUs (Intel Xeon).", "RPBE single point (32 atoms, 54 k-points): 26 s on 16 vCPUs (Intel Xeon).", "RPBE relaxation (32 atoms, 18 k-points, 7 steps): 15 s on 16 vCPUs (AMD EPYC).", "RPBE single point with band energies (32 atoms, 18 k-points, bands at 48 k-points): 21 s on 16 vCPUs (AMD EPYC).", "RPBE single point with band energies, 2 runs (32 atoms, 18 k-points): 42 s (bands at 4 k-points) and 54 s (bands at 7 k-points) on 4 vCPUs (Intel Xeon).", "Together these used 30 vCPU-minutes."]}}